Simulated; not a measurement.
{"formula": "CaGeO3", "space_group": "I4_1/a", "property": "point defect", "of": {"defect": "La on Ca's site", "site": ["Ca", "8e", 0, 0.25, 0.373]}, "method": {"name": "HSE06 supercell at one k-point, with the atoms held where r²SCAN left them after a search in PBEsol, and corrected for its size", "program": "VASP 6.6.1, with our DFT code for the band gap and the permittivities, and pydefect 0.10.1 for the correction"}, "notes": ["This La has its usual valence at a charge of +1, so at −1 the last electrons may be trapped on the host's atoms beside it. Only the nearest neighbours are listed, so longer bonds may be left out.", "The remaining notes are on the crystal's structure and ground state.", "The measured crystal that matches it was made under high pressure, and may be only metastable at normal pressure.", "The gap in r²SCAN is typically 20 to 30% too narrow, by our tests."], "caution": "Some of these results are doubtful; see the notes after them.", "values": {"host_band_gap_eV": 4.58, "stable_charges": null, "transition_levels": [{"charges": "+1/-1", "above_valence_band_eV": null, "below_conduction_band_eV": null}]}, "structure": {"origin_choice": 2, "cell": {"a": 12.519, "c": 12.363}, "sites": [["Ca", "8c", 0, 0, 0], ["Ca", "8e", 0, 0.25, 0.373], ["Ca", "16f", 0.1244, 0.0034, 0.2473], ["Ge", "4a", 0, 0.25, 0.125], ["Ge", "4b", 0, 0.25, 0.625], ["Ge", "8d", 0, 0, 0.5], ["Ge", "16f", 0.1266, 0.0148, 0.7429], ["O", "16f", 0.0305, 0.0666, 0.8292], ["O", "16f", 0.0406, 0.1468, 0.5346], ["O", "16f", 0.0423, 0.4569, 0.3606], ["O", "16f", 0.0677, 0.3332, 0.0331], ["O", "16f", 0.1391, 0.4739, 0.5563], ["O", "16f", 0.1717, 0.0384, 0.0503]], "relaxed_in": "r²SCAN", "starting_structure": "a measured one from the Crystallography Open Database"}, "ground_state": {"method": "r²SCAN", "program": "our DFT code", "energy_above_hull_meV_per_atom": 0, "magnetic_order": "none"}, "notes_on_the_results": {"notes": ["Charges from +1 to −1 were calculated, in a supercell of 80 atoms whose images lie 10.8 Å apart. There, at one mean-value k-point, away from Γ, VASP relaxed 13 defect structures with PBEsol, and then, with r²SCAN, the best at each charge that the defect held. A relaxation stops, often at its first step in the second functional, once it is predicted to gain under 4 meV more in the first or 8 meV in the second, and that gain is counted. One that runs out of steps may have up to 50 meV left. The size correction (after Kumagai and Oba) uses a static permittivity of 10.0 to 10.4 by axis. Of three sites it is on the one that is lowest at a charge of +1, by 0.01 and 0.33 eV in PBEsol. Its other charges were started only there, and on another site its levels may differ.", "VASP then ran HSE06 on three of the defect's structures and on the perfect cell, with the atoms held. Those are the states that were stable in r²SCAN or might become so, with any other spin that lay lowest in PBEsol but that neither of the two could hold, and the hybrid hasn't tested any other charge. The valence-band top is the perfect cell's highest level, moved by r²SCAN's step from its k-point to the true top, and the gap of 4.6 eV is HSE06's by our DFT code.", "As the Fermi level rises through the gap, the defect's charge seems to go from +1 to −1. (+1/−1) isn't settled: at a charge of 0, the study in r²SCAN, with self-interaction taken out, traps its electron, and the hybrid binds it less than that study does, and by under 0.6 eV if at all, on a structure from that study. Whatever that state's energy, the charges +1 and −1 cross 4.26 eV above the valence-band top and 0.31 eV below the conduction-band bottom, so the donor level is at least that deep. The charge of −1 may not be stable at all, since the state at a charge of 0 may lie lower.", "Counting from the valence-band top, the study from r²SCAN's energies, in the same gap, has (+1/0) at 4.06 eV; (0/−1) unsettled at 4.38 eV. That study's energy at a charge of 0 isn't plain r²SCAN's, whose self-interaction tends to spread a carrier. The trapped electron's energy is taken from its orbital, as calculated in the same structure without that carrier. Not all of that study's levels are settled.", "At a charge of +1, it has 8 O at 2.39 to 2.62 Å, where Ca had 8 O at 2.35 to 2.65 Å. At a charge of −1, it has 8 O at 2.40 to 2.66 Å, where Ca had 8 O at 2.35 to 2.65 Å.", "With self-interaction taken out, the study in r²SCAN traps an electron 0.51 eV from the conduction-band bottom, at a charge of 0. Methods can differ by half an eV or more on such a carrier, even on one structure.", "Where La has a partly filled d or f shell, its levels are less sure, since its structures and spins come from semilocal functionals, and a hybrid too can misplace such a shell. At a charge of −1 the extra electrons spread widely from each of the search's usual starting structures that settled in PBEsol, whose conduction band lies too low. So four distorted starting structures were relaxed again at a k-point where that band lies 0.61 eV higher. The lowest structure that kept those electrons localised was relaxed in r²SCAN at the usual k-point, and kept them there too.", "These further numbers aren't settled. A state at a charge of 0 isn't counted, since a carrier is bound less than in r²SCAN with its self-interaction taken out. If it is counted, then by HSE06's own states, at +1, 0 and −1, (+1/0) lies 0.04 eV inside the conduction band.", "HSE06 often makes so wide a gap too narrow, by a few tenths of an eV or, in the widest, by over 2 eV, so levels may lie further from one edge or both than is given, and one just inside the true gap may be missed."], "on_the_method": {"known_error": "Twenty donors' levels were 0.13 eV from measured ones on average, but the eight deeper than 0.1 eV were 0.3 off and the worst 1.2."}}, "run_times": {"this_property": ["Our DFT code, r²SCAN single point (80 atoms, 16 k-points): 16 s on 16 vCPUs (AMD EPYC).", "Our DFT code, HSE06 single point (80 atoms, 4 k-points): 3.2 min on 32 vCPUs (AMD EPYC).", "Our DFT code, r²SCAN single point with band energies (80 atoms, 3×3×3 k-mesh, bands at 4 k-points): 24 s on 16 vCPUs (AMD EPYC).", "Our DFT code, r²SCAN DFPT Γ-point phonons, permittivity and Born charges with their ground state (80 atoms, 16 k-points, further k-points of its own for the field's response): 5.7 min on 16 vCPUs (AMD EPYC).", "pydefect, finite-size charge corrections, 20 runs: 2 to 3 s each on 4 vCPUs, summing to 45 s.", "Its runs, timed or not, include those on the perfect crystal, and the semilocal search for the defect's structures."]}}